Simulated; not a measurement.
{"material": "amorphous SiO₂/largely crystalline HfO₂ with an oxide layer of 50% Ce and 50% Po", "family": "dipole layers between amorphous silica and largely crystalline hafnia", "design": {"dopant": "Ce", "codopant": "Po", "share": 50}, "added_cations_1e14_per_cm2": {"Ce": 3.63, "Po": 3.63}, "method": "Learned potentials made this structure. NEP89 quenched the two films, and PET-MAD relaxed them, and then, with every mass set to 25 u, melted the middle of the stack at 5000 K, held it at 3200 K for 4.5 ps, cooled it to 1400 K in 9 ps and then to 100 K, and relaxed it. r²SCAN at 500 eV (PAW, Γ point, dipole correction) then relaxed it for up to 12 steps, towards 0.12 eV/Å. Atoms tagged 0 stayed where the potentials put them, and those tagged 2 moved as one body. The undoped stacks' and crystalline oxides' values were calculated beforehand in the DFT code, with the same PAW files. A threshold shift is the vacuum step of a blank, which is the same stack with a layer of HfO₂, less this stack's.", "check_against_measurements": "This method missed its check: for six elements, differences between mean shifts were 0.32 V off, where 0.25 was allowed and predicting no change gives 0.44. That supports a large change's direction, and not its size. The other quantities are unchecked. No measured shift was compared for Ce. No measured shift was compared for Po.", "limits": "There is no silicon channel, gate metal or fixed charge, and the layer was put at the interface by hand. The potentials have no explicit long-range electrostatics. PET-MAD's energies favour large dipoles more than r²SCAN's do, so it probably exaggerates differences between layers. The slab's free faces can set its gap. The melt's height is fixed by an assumed volume for each oxide, which the added thickness mostly repeats.", "note": "This is one small glass. Its step scatters from glass to glass by 0.6 to 1.2 V, depending on the layer, so only the mean of many is a prediction. A state's shares are as the DFT code divides it among the atoms, and another division would give other shares.", "zero_of_the_shifts": "The blank only adds HfO₂ to HfO₂, which should shift nothing, yet its vacuum step lies 0.26 ± 0.05 V from that of the stack with no layer, for an unknown cause. So the zero of these shifts is unsure by about that much, and those from the blank were mostly more negative than the measured ones.", "threshold_shift_of_all_cells_V": {"mean": -0.741, "standard_error": 0.06, "cells": 122, "mean_from_the_stack_with_no_layer": -0.474}, "r2SCAN": {"vacuum_step_hafnia_less_silica_eV": -0.636, "slab_gap_eV": 1.023, "highest_filled_state_shares": {"O": 0.96, "Si": 0.0, "Hf": 0.04, "Po": 0.0, "Ce": 0.0}, "lowest_empty_state_shares": {"O": 0.04, "Si": 0.0, "Hf": 0.0, "Po": 0.0, "Ce": 0.95}, "threshold_shift_V": -1.749, "largest_force_left_eV_per_angstrom": 0.083, "dopants": {"Ce": {"effective_coordination_number": 4.4, "oxygen_bond_angstrom": 2.21, "share_of_its_oxygens_on_Si": 0.5, "share_of_its_oxygens_on_Hf": 0.6}, "Po": {"effective_coordination_number": 3.79, "oxygen_bond_angstrom": 2.111, "share_of_its_oxygens_on_Si": 0.33, "share_of_its_oxygens_on_Hf": 0.78}}, "Si_O_Si_bridges": 40, "oxygens_on_one_Si": 16, "O_O_bonds": 0}, "structure_from_the_learned_potentials": {"cell_angstrom": [10.5, 10.5, 30.0], "elements": "O Si Si Si O O O Si O O O Si Si O Si O Si Si Si O Si O O Si O O O Si Si O O O O O Si O O Si O O Si O O O O Si O O Si O O O O Si O Si O O O Si Si O O Si O O O O O O O O Hf O O Hf O O O O Hf O O Hf Hf O Hf O O O Hf O Hf O O O O O Hf O Hf O O O Hf O O Hf O O Hf Hf O O Hf O O O O Hf Hf O O O O Hf O Hf O O Hf O O O Hf O O O Hf O Hf O O Hf O Po O O Po Ce O Po Ce O O Ce O O O O O O O Po O O O Ce", "tags": "111000111110010001101110010110011100010110000011001010110000011100100001212122111212211222111112212121112212111121222211221111222212112222221121111111111111111111111111", "positions_angstrom": [[1.234, 9.694, 14.772], [3.131, 1.829, 11.68], [6.267, 7.561, 9.359], [1.159, 3.825, 6.187], [6.919, 7.622, 6.203], [6.469, 1.469, 6.424], [6.094, 9.201, 17.332], [10.471, 0.165, 14.996], [6.352, 6.383, 10.471], [9.774, 1.597, 9.975], [1.574, 7.724, 10.68], [8.874, 3.632, 6.512], [10.361, 4.846, 8.688], [10.394, 4.253, 10.179], [3.841, 4.795, 5.991], [1.033, 4.197, 7.774], [7.846, 0.888, 7.101], [8.213, 1.222, 10.188], [4.299, 9.831, 10.335], [4.77, 3.497, 5.592], [5.146, 5.333, 10.877], [0.35, 1.724, 15.141], [5.017, 2.396, 17.274], [8.081, 8.376, 7.086], [1.217, 0.791, 8.424], [9.756, 8.304, 11.702], [1.856, 8.238, 7.604], [4.352, 7.456, 15.469], [0.803, 1.082, 9.973], [8.982, 2.022, 6.806], [10.392, 9.069, 9.056], [3.906, 6.291, 11.33], [5.62, 8.887, 10.068], [9.313, 0.051, 13.788], [2.26, 1.358, 7.321], [3.602, 4.779, 7.59], [3.718, 9.927, 8.814], [10.07, 4.092, 11.751], [2.317, 4.683, 5.398], [7.426, 2.494, 10.876], [0.383, 8.822, 10.627], [7.567, 8.204, 8.646], [1.594, 2.268, 6.172], [10.159, 4.002, 5.561], [4.715, 6.122, 5.669], [6.066, 3.047, 6.475], [3.568, 8.975, 11.526], [4.304, 0.883, 10.88], [0.318, 7.854, 8.08], [0.245, 6.421, 8.854], [5.698, 6.764, 15.94], [8.157, 9.908, 6.545], [8.131, 2.078, 16.122], [4.162, 3.597, 8.532], [3.371, 3.341, 12.219], [2.85, 7.512, 11.696], [7.372, 3.883, 5.95], [3.384, 2.216, 8.133], [7.768, 0.681, 8.687], [3.17, 9.232, 7.438], [5.41, 7.195, 6.679], [4.372, 4.232, 9.972], [7.871, 6.762, 18.077], [7.29, 3.607, 12.102], [5.585, 6.609, 8.194], [2.811, 0.039, 6.544], [1.897, 2.066, 10.624], [9.612, 7.793, 6.959], [8.996, 4.578, 7.835], [4.389, 8.449, 6.747], [5.712, 3.369, 8.047], [3.251, 6.258, 15.394], [4.286, 10.456, 24.173], [7.925, 3.304, 18.906], [5.758, 10.458, 22.788], [6.125, 2.707, 15.357], [2.994, 8.714, 24.545], [8.278, 6.956, 22.594], [6.711, 1.659, 20.992], [6.945, 5.17, 20.871], [2.94, 2.722, 16.487], [8.282, 3.457, 22.595], [7.327, 8.702, 20.881], [4.286, 3.457, 24.176], [6.87, 5.21, 23.08], [8.868, 5.166, 15.333], [1.888, 5.741, 16.919], [5.753, 6.958, 22.786], [0.187, 1.707, 24.596], [0.187, 8.708, 24.598], [4.523, 8.813, 18.496], [4.575, 8.351, 14.144], [8.74, 4.119, 20.584], [0.502, 7.14, 16.39], [1.342, 8.508, 21.022], [3.033, 10.458, 22.587], [5.434, 8.706, 24.601], [2.331, 6.986, 13.096], [9.538, 3.457, 24.176], [0.602, 4.787, 12.801], [1.62, 5.212, 23.074], [1.819, 1.574, 20.87], [10.315, 3.128, 20.02], [5.477, 10.211, 19.682], [1.623, 1.709, 23.073], [0.502, 6.96, 22.783], [9.59, 0.529, 19.972], [6.873, 1.707, 23.081], [6.517, 4.411, 16.529], [0.087, 8.735, 18.908], [7.38, 10.128, 16.264], [7.263, 6.931, 19.957], [5.758, 3.458, 22.789], [9.402, 6.001, 20.219], [1.622, 8.71, 23.071], [0.507, 10.459, 22.782], [0.185, 5.209, 24.598], [5.432, 5.208, 24.602], [1.681, 5.245, 20.925], [1.762, 3.476, 19.721], [9.536, 6.958, 24.176], [8.284, 10.451, 22.595], [0.943, 5.111, 18.542], [6.04, 0.64, 15.133], [7.256, 3.04, 13.637], [7.604, 0.08, 20.267], [3.031, 3.46, 22.592], [9.541, 10.455, 24.175], [8.244, 5.21, 24.549], [8.247, 1.71, 24.55], [0.981, 10.241, 20.211], [2.991, 5.213, 24.545], [1.66, 2.471, 18.009], [3.508, 4.544, 17.595], [6.872, 8.708, 23.079], [3.026, 6.967, 22.59], [0.506, 3.46, 22.783], [2.994, 1.71, 24.544], [4.283, 6.959, 24.174], [5.435, 1.707, 24.602], [0.808, 6.724, 19.918], [2.844, 10.086, 19.265], [8.244, 8.707, 24.552], [7.616, 6.535, 16.18], [3.104, 0.796, 16.167], [1.187, 8.854, 17.162], [2.816, 0.959, 12.993], [3.907, 2.965, 19.784], [9.209, 1.942, 17.986], [2.746, 4.857, 13.571], [7.995, 10.469, 11.21], [5.42, 4.102, 18.3], [3.575, 10.242, 14.51], [7.719, 0.517, 18.206], [1.614, 4.168, 15.56], [9.684, 3.463, 14.542], [7.882, 8.389, 15.237], [5.9, 4.449, 11.998], [5.376, 7.261, 19.335], [8.528, 4.686, 11.978], [0.895, 10.299, 10.981], [9.7, 10.209, 16.395], [9.893, 2.66, 12.503], [8.274, 9.188, 12.769], [4.237, 3.276, 14.882], [2.298, 7.333, 18.382], [3.682, 8.558, 16.523], [4.193, 1.091, 20.631]]}, "structure_after_r2SCAN": {"cell_angstrom": [10.5, 10.5, 30.0], "elements": "O Si Si Si O O O Si O O O Si Si O Si O Si Si Si O Si O O Si O O O Si Si O O O O O Si O O Si O O Si O O O O Si O O Si O O O O Si O Si O O O Si Si O O Si O O O O O O O O Hf O O Hf O O O O Hf O O Hf Hf O Hf O O O Hf O Hf O O O O O Hf O Hf O O O Hf O O Hf O O Hf Hf O O Hf O O O O Hf Hf O O O O Hf O Hf O O Hf O O O Hf O O O Hf O Hf O O Hf O Po O O Po Ce O Po Ce O O Ce O O O O O O O Po O O O Ce", "tags": "111000111110010001101110010110011100010110000011001010110000011100100001212122111212211222111112212121112212111121222211221111222212112222221121111111111111111111111111", "positions_angstrom": [[1.467, 9.474, 14.684], [3.161, 1.746, 11.678], [6.281, 7.542, 9.355], [1.159, 3.825, 6.187], [6.919, 7.622, 6.203], [6.469, 1.469, 6.424], [6.353, 8.904, 17.145], [10.726, -0.026, 14.916], [6.369, 6.37, 10.471], [9.786, 1.573, 9.953], [1.62, 7.717, 10.638], [8.874, 3.632, 6.512], [10.361, 4.846, 8.688], [10.443, 4.23, 10.16], [3.841, 4.795, 5.991], [1.033, 4.197, 7.774], [7.846, 0.888, 7.101], [8.227, 1.202, 10.182], [4.319, 9.802, 10.318], [4.77, 3.497, 5.592], [5.177, 5.315, 10.888], [0.647, 1.528, 15.082], [5.283, 2.081, 17.19], [8.081, 8.376, 7.086], [1.217, 0.791, 8.424], [9.772, 8.237, 11.665], [1.856, 8.238, 7.604], [4.654, 7.242, 15.198], [0.809, 1.057, 9.977], [8.982, 2.022, 6.806], [10.392, 9.069, 9.056], [3.921, 6.253, 11.354], [5.626, 8.858, 10.061], [9.532, -0.062, 13.74], [2.26, 1.358, 7.321], [3.602, 4.779, 7.59], [3.718, 9.927, 8.814], [10.086, 4.065, 11.721], [2.317, 4.683, 5.398], [7.425, 2.489, 10.817], [0.401, 8.791, 10.616], [7.567, 8.204, 8.646], [1.594, 2.268, 6.172], [10.159, 4.002, 5.561], [4.715, 6.122, 5.669], [6.066, 3.047, 6.475], [3.586, 8.954, 11.516], [4.358, 0.836, 10.892], [0.318, 7.854, 8.08], [0.245, 6.421, 8.854], [6.02, 6.552, 15.604], [8.157, 9.908, 6.545], [8.392, 1.84, 15.983], [4.162, 3.597, 8.532], [3.463, 3.247, 12.188], [2.862, 7.491, 11.686], [7.372, 3.883, 5.95], [3.384, 2.216, 8.133], [7.768, 0.681, 8.687], [3.17, 9.232, 7.438], [5.41, 7.195, 6.679], [4.391, 4.238, 9.968], [8.181, 6.552, 17.895], [7.327, 3.572, 12.058], [5.585, 6.609, 8.194], [2.811, 0.039, 6.544], [1.932, 2.013, 10.627], [9.612, 7.793, 6.959], [8.996, 4.578, 7.835], [4.389, 8.449, 6.747], [5.712, 3.369, 8.047], [3.588, 6.005, 15.181], [4.52, 10.138, 23.974], [8.176, 3.006, 18.77], [5.992, 10.14, 22.589], [6.35, 2.436, 15.27], [3.227, 8.396, 24.346], [8.512, 6.638, 22.394], [6.915, 1.332, 20.786], [7.213, 4.844, 20.642], [3.187, 2.444, 16.33], [8.516, 3.139, 22.395], [7.594, 8.383, 20.682], [4.52, 3.139, 23.976], [7.104, 4.892, 22.88], [9.129, 4.989, 15.19], [2.256, 5.522, 16.798], [5.987, 6.64, 22.586], [0.421, 1.389, 24.397], [0.42, 8.39, 24.399], [4.779, 8.44, 18.306], [4.807, 8.147, 13.87], [9.013, 3.832, 20.434], [0.892, 6.907, 16.186], [1.61, 8.199, 20.825], [3.267, 10.14, 22.388], [5.668, 8.388, 24.402], [2.312, 6.984, 13.078], [9.772, 3.139, 23.977], [0.643, 4.73, 12.755], [1.854, 4.894, 22.874], [2.049, 1.266, 20.673], [10.55, 2.822, 19.77], [5.713, 9.829, 19.526], [1.857, 1.391, 22.873], [0.736, 6.642, 22.584], [9.843, 0.234, 19.746], [7.107, 1.389, 22.882], [6.735, 4.171, 16.432], [0.408, 8.435, 18.684], [7.653, 9.908, 16.163], [7.567, 6.622, 19.775], [5.992, 3.14, 22.589], [9.674, 5.71, 20.034], [1.856, 8.392, 22.872], [0.741, 10.141, 22.583], [0.418, 4.891, 24.399], [5.665, 4.89, 24.402], [1.912, 4.941, 20.734], [2.028, 3.17, 19.59], [9.77, 6.64, 23.976], [8.518, 10.133, 22.396], [1.239, 4.877, 18.352], [6.338, 0.356, 14.956], [7.376, 2.936, 13.558], [7.826, -0.237, 20.085], [3.265, 3.142, 22.392], [9.775, 10.137, 23.975], [8.478, 4.892, 24.35], [8.481, 1.392, 24.351], [1.231, 9.922, 20.017], [3.225, 4.895, 24.345], [1.898, 2.203, 17.86], [3.82, 4.266, 17.437], [7.105, 8.39, 22.879], [3.26, 6.649, 22.39], [0.739, 3.142, 22.584], [3.228, 1.392, 24.345], [4.517, 6.641, 23.974], [5.668, 1.389, 24.402], [1.078, 6.445, 19.734], [3.097, 9.801, 19.077], [8.478, 8.389, 24.352], [7.91, 6.346, 15.998], [3.321, 0.496, 16.066], [1.536, 8.619, 16.952], [2.827, 0.863, 12.974], [4.134, 2.656, 19.642], [9.499, 1.652, 17.917], [2.736, 4.809, 13.444], [8.009, 10.483, 11.243], [5.702, 3.799, 18.183], [3.817, 10.067, 14.328], [7.956, 0.266, 18.072], [1.889, 3.972, 15.442], [9.816, 3.166, 14.502], [8.22, 8.214, 15.084], [5.94, 4.432, 12.005], [5.677, 6.893, 19.087], [8.554, 4.649, 11.91], [0.892, 10.271, 10.984], [9.993, 10.018, 16.33], [9.954, 2.597, 12.404], [8.356, 9.161, 12.759], [4.48, 2.841, 14.76], [2.717, 7.108, 18.21], [3.979, 8.309, 16.278], [4.431, 0.752, 20.431]]}, "run_times": ["melt and quench of 2 cells with the learned potential PET-MAD, 64 runs (168 atoms): 2,161 to 6,933 s each on 4 vCPUs (AMD EPYC, Intel Xeon).", "r²SCAN relaxation, 127 runs (168 atoms): 713 to 6,654 s each on 16 vCPUs (AMD EPYC, Intel Xeon).", "HSE06 single point, 4 runs (168 atoms): 959 to 1,657 s each on 16 vCPUs (AMD EPYC, Intel Xeon).", "r²SCAN relaxation, with no result as it passed its time limit: 21,604 s on 16 vCPUs (Intel Xeon)."]}